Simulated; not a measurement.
{"formula": "TlLaSnBr6", "space_group": "P-31c", "property": "Bader charges", "method": {"name": "r²SCAN+rVV10, with Bader's analysis of the density", "program": "our DFT code", "known_error": "In our tests on over 100 crystals, our DFT code's and VASP's mean charges of an element differed by 0.01 e in the median, and by about 0.3 e at most, in perchlorates, where our DFT code's match a calculation with all the electrons."}, "notes": ["A Bader charge is not an oxidation state: in a salt it's usually smaller, and in an alloy it also counts how the atoms share the space.", "Our own script averages the atoms' charges, and gives any maximum of the density on a bond between two like atoms of a non-metal or metalloid to those atoms.", "The values leave out spin–orbit coupling.", "The remaining notes are on the crystal's structure and ground state.", "Without spin–orbit coupling, the gap in r²SCAN+rVV10 of a halide of Tl or Pb is typically about 10% too narrow.", "With spin–orbit coupling a gap in r²SCAN+rVV10 is usually too narrow, so it needn't be nearer the real one than the gap without."], "structure": {"cell": {"a": 7.663, "c": 13.475}, "sites": [["Tl", "2b", 0, 0, 0], ["La", "2c", "1/3", "2/3", 0.25], ["Sn", "2d", "2/3", "1/3", 0.25], ["Br", "12i", 0.0019, 0.3656, 0.1267]], "relaxed_in": "r²SCAN+rVV10", "starting_structure": "a calculated one from the Alexandria database"}, "values": {"mean_charges_e": {"Tl": 0.73, "La": 2.01, "Sn": 1.21, "Br": -0.66}, "mean_basin_volumes_Å3": {"Tl": 33.4, "La": 21.9, "Sn": 23.3, "Br": 42.5}}, "ground_state": {"method": "r²SCAN+rVV10", "program": "our DFT code", "energy_above_hull_meV_per_atom": 81, "magnetic_order": "none"}, "notes_on_the_results": {"notes": ["The basins leave out 3% of the cell, where the density is under 0.001 electrons per bohr³."]}, "run_times": {"this_property": ["Our DFT code, r²SCAN+rVV10 single point with Bader charges (18 atoms, 75 k-points): 14 s on 16 vCPUs (Intel Xeon)."]}}